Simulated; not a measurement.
{"reaction": "[Hg(CH₃N₅)(OH)(H₂O)₂]⁺ ⇌ [Hg(CH₂N₅)(OH)(H₂O)₂] + H⁺", "what": "Loss of a proton from Hg(II) with 1 × 5-aminotetrazolate, at a net charge of +1", "ligand": {"name": "5-aminotetrazolate", "as_a_neutral_molecule": "CH₃N₅", "SMILES_without_its_movable_protons,_and_with_its_donors_numbered": "Nc1[n-:1][n:2][n:3][n:4]1"}, "about": "An equilibrium in water at 25 °C and infinite dilution, of the sort that decides what wet etches, cleans and polishes dissolve and keep in solution. A complex here has one central atom, and is given in its lowest form found, with whatever number of bound waters that has. Ions and ligands are crossed to fill series, so many of these species would really precipitate, polymerise or react further, or form too slowly to be seen, and none of that is considered.", "series": ["Loss of a proton from M(II) with 1 × 5-aminotetrazolate, at a net charge of +1", "Loss of a proton from Hg(II) with 1 × L, at a net charge of +1", "Loss of a proton from Hg(II) with n × 5-aminotetrazolate, at a net charge of +2 − n", "Loss of a proton from Hg(II) with 1 × 5-aminotetrazolate, at a net charge of q"], "method": {"solvent": "There are two models of the water, both inside a continuum. The fuller one gives each solute 12 explicit outer waters, beyond any that are bound to its centre. The other has no outer waters. The continuum has no hydrogen bonds, and hydrates small or highly charged ions too weakly, so without outer waters a reaction that neutralises charge is often too favourable by many powers of ten.", "structures": "The learned potential OrbMol-v2, with a cheap continuum and corrections from DFT, searched the number of bound waters, the donors, the protons' places, the shape and the conformation. The lowest forms were then relaxed in B3LYP-D4 by PySCF, in C-PCM water with SMD's radii, with def2-SVP on H to F, def2-TZVP on heavier atoms (less the main groups' f functions), and diffuse functions on N, chalcogens and halogens. They were ranked by their free energy in ωB97M-V, the main method, less 8 kJ/mol for each bound water, which is our estimate of its gain from outer waters. The lowest was given outer waters, as were any close second and any likely form with one or two more bound waters, which may last only among outer ones. The lowest of those was then taken, by that method and the potential's vibrations, or by DFT's own where those were in doubt. It's used in every method. The model with no outer waters uses the form from which that cluster was begun, which needn't be its own lowest. Except under its clusters, a species is described below as it is with no outer waters.", "outer_waters": "The learned potential searched about 250 arrangements of the outer waters on that form, and B3LYP-D4 relaxed the whole of the likeliest cluster in which the solute keeps its protons and ligands. Its vibrations are from one-sided differences of DFT's forces, less the potential's estimate of their anharmonic error. A solute X has the chemical potential of X(H₂O)₁₂, less that of (H₂O)₁₂ at a twelfth of the liquid's concentration. One minimum so stands for the liquid's many arrangements. Bound waters may come off as it relaxes, which leaves more than 12 outer ones, and those further ones are subtracted at water's own chemical potential. The solute's conformation isn't searched again among the waters, so it may keep an inner hydrogen bond that they would really open. A free ligand, or an ion with only water's ligands, usually has the mean of two or three independent searches. Any CCSD(T) value with outer waters is ωB97M-V's, plus what CCSD(T) changes in the reaction without them, in which each proton is for this counted as H₃O⁺ less H₂O. There is none if a species has another form among the waters.", "free_energies": "All methods share the terms for nuclear motion: a rigid rotor with B3LYP-D4's unscaled harmonic vibrations, from differences of its forces, with Grimme's free-rotor entropy for modes under about 100 cm⁻¹. Small imaginary wavenumbers, which waters' nearly free turns often give, count as real. The terms include the spin's multiplicity and the symmetry number, which for a complex and its clusters is that of its donors on the nearest ideal polyhedron, halved if it's chiral and its ligand isn't. A linear complex has the whole molecule's, if that is larger. Other forms, conformers and orbital degeneracy aren't counted. Solutes are at 1 mol/L, and water is the pure liquid.", "energies": "Final energies are single points by PySCF, in the def2-TZVPD basis with density fitting, in SMD's continuum of water at 25 °C, with SMD18's radii for Br and I and at least 2 Å for each metal. Elements past Kr have def2's scalar-relativistic core potentials, and there is no other relativity, no spin–orbit coupling and no counterpoise correction. The second continuum is C-PCM, with 1.2 times the van der Waals radii (1.32 Å for H, and at least 2.4 Å for metals) and no surface tensions. The values in a vacuum are on the same structures. There most ions with two or more negative charges don't bind their last electrons, which only the basis holds in. CCSD(T) is a composite estimate of its basis limit in a vacuum, with ωB97M-V's solvation energy added: Hartree–Fock in quadruple zeta, MP2's correlation extrapolated from triple and quadruple zeta (both by PySCF), and Psi4's DLPNO-CCSD(T) less its local MP2 in triple zeta, with its normal cut-offs, but for a tight one on pairs and looser ones on triples. The bases are jun-cc-pV(n+d)Z for H, B to F and Al to Cl, cc-pwCVnZ for the d block, and aug-cc-pwCVnZ less its highest diffuse shell for the heavier p block, with core potentials from Cu on. The d block's outer cores and the heavier p block's d shells are correlated, and other cores are frozen. On 14 small reactions of ours, the local approximation was 0.014 eV (0.6% of their mean size) from canonical CCSD(T) on average, and at most 0.04 eV (3%), and bound every complex a little too weakly.", "water": "With outer waters, a water molecule's chemical potential is the step from (H₂O)₁₂ to (H₂O)₁₃, by the means of about 16 searches of each. Without them, it's that of one molecule in the continuum, at 55.34 mol/L.", "protons": "With outer waters, the proton's chemical potential is calculated, as the step from (H₂O)₁₂ to H⁺(H₂O)₁₂. Without them it isn't calculated: its hydration free energy is −1112.5 kJ/mol, which Tissandier and colleagues derived from measurements (as given by Kelly, Cramer and Truhlar, J. Phys. Chem. B 111, 408).", "properties": "Charges, spins and Wiberg's bond orders are of ωB97M-V's orbitals in SMD, in intrinsic atomic orbitals that are built on the free atoms' Hartree–Fock orbitals. The frontier levels are that calculation's too, where the lowest empty one is often a diffuse state, and the dipole is about the centre of mass.", "tests": "Of 464 species that were searched again with twice the starts, 13 came out over 14 kJ/mol lower with outer waters, which is 2.5 powers of ten in a constant, and 13 as much higher. The largest fall was 25 kJ/mol. Of 925 searches of outer waters on ions that had several, 1 ended over 25 kJ/mol above their middle one, or the lower of two. Such a stray is left out, but wouldn't be noticed in a complex with a ligand, which nearly always has only one. In 189 reactions with no outer waters, ωB97M-V/def2-QZVPPD was 2.9 kJ/mol from the main method on average (4.2% of their free energies' mean size). In 189 reactions with no outer waters, ωB97M-V by Psi4 was 0.9 kJ/mol from the main method on average (1.3% of their free energies' mean size).", "runs": "The runs below include those on rival forms, whose warnings needn't apply to the forms that are used."}, "results": [{"model": "with 12 outer waters", "equation": "[Hg(CH₃N₅)(OH)(H₂O)₂]⁺ ⇌ [Hg(CH₂N₅)(OH)(H₂O)₂] + H⁺", "known_error": "Against 183 pKa values of complexes and oxoacids that were measured, or follow from measured constants, ωB97M-V's values with 12 outer waters were 1.6 powers of ten off on average (26% of their mean size), with a mean error of −0.3. The other methods' average misses were: PBE0-D3(BJ) 2.2, r²SCAN-D4 2.6, CCSD(T) 2.1 (on 81). Between like-charged cases that differ only in the ion or the ligand, the 1548 changes were off by 55% of their measured mean size, and 90% of the 1221 of a power of ten or more had the right sign. Within one oxidation state, the 563 changes were off by 80% of their measured mean size, and 85% of the 362 of a power of ten or more had the right sign. The check of ωB97M-V, whose marks were 2 powers of ten, 50% and 85%, was missed. For the 50 with this case's charges, the mean error was −0.1, with a standard deviation of 2.5. For the 3 with this ion, the mean error was +0.3. Too few have this ligand to give an error for those.", "scatter": "Independent searches of one solute's outer waters scatter by about 6 kJ/mol, which here is a standard deviation of about 1.4 in the value.", "pKa": {"ωB97M-V": 4.4, "PBE0-D3(BJ)": 2.6, "r²SCAN-D4": 3.2}, "agreement": "The 3 methods agree in sign, and span 1.8, or 41% of ωB97M-V's value. They share the structures and the model of the water, whose errors aren't in that spread."}, {"model": "with no outer waters", "equation": "[Hg(CH₃N₅)(OH)(H₂O)₂]⁺ ⇌ [Hg(CH₂N₅)(OH)(H₂O)] + H₂O + H⁺", "known_error": "Against 184 pKa values of complexes and oxoacids that were measured, or follow from measured constants, ωB97M-V's values with no outer waters were 3.7 powers of ten off on average (61% of their mean size), with a mean error of −1.6. The other methods' average misses were: PBE0-D3(BJ) 3.7, r²SCAN-D4 3.6, LC-ωPBE-D3(BJ) 3.8, CCSD(T) 4.3 (on 98). Between like-charged cases that differ only in the ion or the ligand, the 1583 changes were off by 91% of their measured mean size, and 87% of the 1256 of a power of ten or more had the right sign. Within one oxidation state, the 564 changes were off by 118% of their measured mean size, and 85% of the 363 of a power of ten or more had the right sign. The check of ωB97M-V, whose marks were 2 powers of ten, 50% and 85%, was missed. For the 50 with this case's charges, the mean error was −2.6, with a standard deviation of 3.1. For the 3 with this ion, the mean error was −1.8. Too few have this ligand to give an error for those.", "pKa": {"ωB97M-V": -1.2, "PBE0-D3(BJ)": 1.3, "r²SCAN-D4": 0.7, "LC-ωPBE-D3(BJ)": 2.1, "CCSD(T)": -1.2}, "agreement": "The 5 methods differ in sign, and span 3.3, or 275% of ωB97M-V's value. They share the structures and the model of the water, whose errors aren't in that spread.", "in_another_continuum": {"ωB97M-V in C-PCM": -0.9}}], "free_energy's_parts_kJ_per_mol": {"ωB97M-V energy in a vacuum": 1008.9, "ωB97M-V SMD solvation": 171.7, "the protons' cited hydration": -1112.5, "B3LYP-D4 nuclear motion, with spin and symmetry": -74.7, "total with no outer waters": -6.7, "ωB97M-V change to the model with outer waters": 32.0, "total with 12 outer waters": 25.3}, "species": [{"species": "[Hg(CH₃N₅)(OH)(H₂O)₂]⁺", "spin": "singlet", "coordination_number": 4, "shape": "distorted seesaw", "opposite_each_other": ["OH and ring N (like atom 1) of CH₃N₅"], "bonds_to_the_centre": [{"donor": "ring N (like atom 1) of CH₃N₅", "B3LYP-D4_lengths_Å": [2.076], "ωB97M-V_bond_orders": [0.35]}, {"donor": "OH", "B3LYP-D4_lengths_Å": [2.005], "ωB97M-V_bond_orders": [0.48]}, {"donor": "H₂O", "B3LYP-D4_lengths_Å": [2.748, 2.791], "ωB97M-V_bond_orders": ["under 0.03", "under 0.03"]}], "ωB97M-V_charges_e": {"Hg": 1.37, "CH₃N₅": 0.2, "OH": -0.65, "H₂O, on average": 0.04}, "the_ligands'_movable_protons_are_on": {"ring N (like atom 1)": 1}, "most_positive_proton": {"on": "O", "ωB97M-V_charge_e": 0.427, "B3LYP-D4_bond_length_Å": 0.97}, "ωB97M-V_levels_eV": {"highest filled": -9.902, "lowest empty": 0.341}, "ωB97M-V_dipole_D": 16.53, "ωB97M-V_SMD_solvation_energy_kJ_per_mol": -343.8, "CCSD_T1_diagnostic": 0.0147, "B3LYP-D4_zero_point_energy_kJ_per_mol": 325.9, "symmetry_number": 1, "searched": {"relaxations by the learned potential": 220, "constitutions ranked by DFT": 32, "forms that DFT began to relax": 9}, "other_forms": [{"form": "[Hg(CH₃N₅)(OH)(H₂O)]⁺", "spin": "singlet", "shape": "T-shaped", "donors": {"ring N (like atom 1) of CH₃N₅": 1, "H₂O": 1, "OH": 1}, "the_ligands'_movable_protons_are_on": {"ring N (like atom 1)": 1}, "free_energy_above_it_with_no_outer_waters_kJ_per_mol": {"ωB97M-V": -5.4, "PBE0-D3(BJ)": -8.1, "r²SCAN-D4": -4.3, "LC-ωPBE-D3(BJ)": -8.4}}, {"form": "[Hg(CH₃N₅)(OH)]⁺", "spin": "singlet", "shape": "linear", "donors": {"ring N (like atom 1) of CH₃N₅": 1, "OH": 1}, "the_ligands'_movable_protons_are_on": {"ring N (like atom 1)": 1}, "free_energy_above_it_with_no_outer_waters_kJ_per_mol": {"ωB97M-V": -6.5, "PBE0-D3(BJ)": -9.2, "r²SCAN-D4": -2.7, "LC-ωPBE-D3(BJ)": -13.3}}], "B3LYP-D4_atoms_Å": "Hg 0.000 0.000 0.000; N 2.362 2.582 -0.624; C 1.074 2.880 -0.577; N 0.038 2.051 -0.323; N -1.112 2.775 -0.384; N -0.841 3.984 -0.655; N 0.501 4.085 -0.782; H 3.044 3.318 -0.785; H 2.674 1.634 -0.371; O -0.287 -1.940 0.416; O 0.803 -0.142 -2.624; O 2.784 -0.117 0.169; H 0.949 4.977 -0.998; H 0.587 -2.362 0.363; H 1.167 -1.022 -2.807; H 1.562 0.456 -2.718; H 3.141 -0.329 1.046; H 3.153 -0.789 -0.426", "its_clusters_with_outer_waters": [{"hydrogen_bonds_given_to_the_outer_waters": 6, "hydrogen_bonds_taken_from_them": 3, "ωB97M-V_charge_on_them_e": 0.2, "B3LYP-D4_bonds_to_the_centre_Å": {"ring N (like atom 1) of CH₃N₅": [2.091], "OH": [2.039], "H₂O": [2.7, 2.784]}, "ωB97M-V_chemical_potential_less_that_with_no_outer_waters_kJ_per_mol": 1.9}], "the_first_cluster's_B3LYP-D4_atoms_Å": "Hg 0.000 0.000 0.000; N 2.296 2.660 -0.128; C 1.011 2.926 -0.389; N -0.006 2.046 -0.434; N -1.132 2.722 -0.771; N -0.851 3.953 -0.937; N 0.469 4.114 -0.709; H 2.913 3.448 0.056; H 2.511 1.763 0.335; O -0.084 -1.959 0.561; O 0.756 -0.360 -2.567; O 2.568 0.101 1.071; H 0.935 5.058 -0.784; H 0.842 -2.262 0.497; H 1.014 -1.306 -2.601; H 1.605 0.140 -2.614; H 2.283 0.015 2.010; H 2.712 -0.805 0.729; O -1.689 0.818 2.149; H -1.006 1.455 2.464; H -1.478 -0.023 2.617; O 1.373 -3.090 -2.394; H 1.671 -3.669 -3.111; H 0.471 -3.406 -2.126; O -3.348 4.491 3.357; H -4.096 4.845 3.861; H -3.658 3.612 3.017; O 0.277 2.498 3.130; H -0.175 3.105 3.776; H 0.771 3.072 2.525; O -1.105 -3.511 -1.380; H -0.820 -2.948 -0.608; H -1.316 -4.377 -1.000; O 1.622 6.564 -0.927; H 2.444 6.564 -1.444; H 1.868 6.951 -0.071; O 4.733 -0.915 -1.496; H 5.359 -0.572 -0.841; H 4.108 -1.475 -0.980; O 2.792 -2.450 -0.173; H 2.333 -2.769 -0.993; H 3.171 -3.237 0.245; O 3.152 1.041 -2.623; H 3.756 0.381 -2.202; H 3.009 1.716 -1.936; O 1.546 0.140 3.633; H 1.132 1.036 3.573; H 2.139 0.170 4.399; O -1.114 4.035 4.847; H -1.942 4.249 4.342; H -0.713 4.892 5.055; O -0.664 -1.556 3.223; H 0.136 -1.057 3.498; H -0.459 -1.822 2.293; O -4.085 2.051 2.367; H -4.642 1.565 2.994; H -3.237 1.536 2.320"}, {"species": "[Hg(CH₂N₅)(OH)(H₂O)]", "spin": "singlet", "coordination_number": 3, "shape": "T-shaped", "opposite_each_other": ["OH and ring N (like atom 1) of CH₂N₅"], "bonds_to_the_centre": [{"donor": "ring N (like atom 1) of CH₂N₅", "B3LYP-D4_lengths_Å": [2.041], "ωB97M-V_bond_orders": [0.41]}, {"donor": "OH", "B3LYP-D4_lengths_Å": [1.996], "ωB97M-V_bond_orders": [0.46]}, {"donor": "H₂O", "B3LYP-D4_lengths_Å": [2.815], "ωB97M-V_bond_orders": ["under 0.03"]}], "ωB97M-V_charges_e": {"Hg": 1.33, "CH₂N₅": -0.73, "OH": -0.65, "H₂O": 0.05}, "most_positive_proton": {"on": "O", "ωB97M-V_charge_e": 0.422, "B3LYP-D4_bond_length_Å": 0.97}, "ωB97M-V_levels_eV": {"highest filled": -8.93, "lowest empty": 0.546}, "ωB97M-V_dipole_D": 13.48, "ωB97M-V_SMD_solvation_energy_kJ_per_mol": -141.3, "CCSD_T1_diagnostic": 0.015, "B3LYP-D4_zero_point_energy_kJ_per_mol": 231.8, "symmetry_number": 1, "searched": {"relaxations by the learned potential": 220, "constitutions ranked by DFT": 32, "forms that DFT began to relax": 9}, "other_forms": [{"form": "[Hg(CH₂N₅)(OH)]", "spin": "singlet", "shape": "linear", "donors": {"ring N (like atom 1) of CH₂N₅": 1, "OH": 1}, "free_energy_above_it_with_no_outer_waters_kJ_per_mol": {"ωB97M-V": -4.5, "PBE0-D3(BJ)": -5.6, "r²SCAN-D4": -2.6, "LC-ωPBE-D3(BJ)": -8.3}}], "B3LYP-D4_atoms_Å": "Hg 0.000 0.000 0.000; N -1.545 1.368 -2.860; C -2.163 1.502 -1.661; N -1.705 1.012 -0.484; N -2.640 1.311 0.461; N -3.595 1.939 -0.128; N -3.347 2.084 -1.448; H -0.537 1.196 -2.854; H -1.888 1.969 -3.604; O 1.572 -1.055 0.633; O 1.318 0.771 -2.365; H 2.308 -0.850 0.033; H 1.852 0.032 -2.697; H 1.963 1.461 -2.141", "forms_compared_with_outer_waters": {"about": "Each is from its own search, and as DFT left it. Their free energies are by ωB97M-V and the learned potential's vibrations, and are unsure by about 10 kJ/mol. ", "forms": [{"form": "[Hg(CH₂N₅)(OH)(H₂O)₂]", "spin": "singlet", "shape": "seesaw", "donors": {"ring N (like atom 1) of CH₂N₅": 1, "OH": 1, "H₂O": 2}, "free_energy_kJ_per_mol": 0}, {"form": "[Hg(CH₂N₅)(OH)(H₂O)]", "spin": "singlet", "shape": "T-shaped", "donors": {"ring N (like atom 1) of CH₂N₅": 1, "OH": 1, "H₂O": 1}, "free_energy_kJ_per_mol": 0}]}, "its_clusters_with_outer_waters": [{"its_form_in_this_cluster": {"form": "[Hg(CH₂N₅)(OH)(H₂O)₂]", "spin": "singlet", "shape": "seesaw", "donors": {"ring N (like atom 1) of CH₂N₅": 1, "OH": 1, "H₂O": 2}}, "hydrogen_bonds_given_to_the_outer_waters": 5, "hydrogen_bonds_taken_from_them": 5, "ωB97M-V_charge_on_them_e": -0.07, "B3LYP-D4_bonds_to_the_centre_Å": {"ring N (like atom 1) of CH₂N₅": [2.064], "OH": [2.013], "H₂O": [2.675, 2.793]}, "ωB97M-V_chemical_potential_less_that_with_no_outer_waters_kJ_per_mol": 17.8}], "the_first_cluster's_B3LYP-D4_atoms_Å": "Hg 0.000 0.000 0.000; N -1.711 1.706 -2.610; C -1.869 2.138 -1.327; N -1.289 1.594 -0.237; N -1.741 2.289 0.840; N -2.549 3.195 0.415; N -2.666 3.135 -0.925; H -0.816 1.232 -2.789; H -1.977 2.393 -3.329; O 1.321 -1.437 0.492; O 0.764 0.205 -2.678; H 0.923 -2.292 0.213; H 0.807 -0.716 -2.976; H 1.707 0.493 -2.564; O -1.642 -1.757 -1.171; H -1.125 -2.585 -1.229; H -2.093 -1.580 -2.025; O -2.590 3.703 -4.632; H -3.154 4.190 -3.982; H -3.213 3.330 -5.273; O -0.031 -3.799 -0.269; H -0.629 -3.963 0.505; H 0.377 -4.651 -0.480; O -1.793 -3.992 1.823; H -1.380 -3.693 2.647; H -2.430 -3.275 1.579; O -3.226 -0.666 -3.128; H -3.319 -0.800 -4.084; H -2.788 0.213 -3.019; O -5.220 -1.050 -1.204; H -4.713 -1.499 -0.494; H -4.568 -0.934 -1.931; O 3.807 -1.047 -0.464; H 4.024 -1.841 -1.000; H 2.890 -1.216 -0.113; O -3.713 0.415 2.122; H -2.908 0.956 2.032; H -4.325 0.802 1.448; O 4.450 -3.275 -2.050; H 3.733 -3.483 -2.669; H 4.558 -4.086 -1.527; O -4.022 4.868 -2.588; H -3.745 5.773 -2.381; H -3.557 4.291 -1.920; O 3.308 0.989 -2.163; H 3.924 0.937 -2.908; H 3.568 0.245 -1.553; O -3.442 -2.023 0.829; H -3.465 -1.179 1.341; H -2.770 -1.879 0.115; O -5.342 1.369 0.079; H -5.330 0.537 -0.459; H -4.816 2.005 -0.431"}], "run_times": ["a search by a learned potential (OrbMol-v2, with a cheap continuum), with single points and forces by B3LYP-D4 in C-PCM water in PySCF, 2 runs (23 to 24 atoms): 351 to 399 s each on 16 vCPUs (AMD EPYC).", "relaxation of the likeliest forms by B3LYP-D4 in C-PCM water, in PySCF, 2 runs (23 to 24 atoms): 683 to 850 s each on 8 vCPUs (AMD EPYC, Intel Xeon).", "a search by a learned potential (OrbMol-v2, with a cheap continuum), with single points by B3LYP-D4 in C-PCM water in PySCF (3 atoms): 18 s on 8 vCPUs (AMD EPYC).", "relaxation of the likeliest forms by B3LYP-D4 in C-PCM water, in PySCF (3 atoms): 17 s on 4 vCPUs (AMD EPYC).", "vibrations by B3LYP-D4 in C-PCM water, in PySCF, 2 runs (3 to 11 atoms): 5 to 253 s each on 4 vCPUs (AMD EPYC).", "def2-TZVPD single points in PySCF, in four functionals in SMD water, and in ωB97M-V also in C-PCM and a vacuum, 8 runs (3 to 18 atoms): 11 to 466 s each on 4 vCPUs (AMD EPYC, Intel Xeon).", "vibrations by B3LYP-D4 in C-PCM water, in PySCF, 4 runs (12 to 18 atoms): 198 to 418 s each on 16 vCPUs (AMD EPYC, Intel Xeon).", "a search for forms with more bound waters by a learned potential (OrbMol-v2, with a cheap continuum), with single points by B3LYP-D4 in C-PCM water in PySCF, 2 runs (20 to 24 atoms): 92 to 151 s each on 8 vCPUs (AMD EPYC).", "a search of outer waters by a learned potential (OrbMol-v2, with a cheap continuum), 6 runs (47 to 57 atoms): 741 to 2,092 s each on 32 vCPUs (AMD EPYC, Intel Xeon).", "relaxation with outer waters by B3LYP-D4 in C-PCM water, in PySCF, 6 runs (47 to 57 atoms): 651 to 1,632 s each on 16 vCPUs (AMD EPYC, Intel Xeon).", "def2-TZVPD single points in PySCF, in three functionals in SMD water, 3 runs (53 to 57 atoms): 619 to 940 s each on 32 vCPUs (AMD EPYC).", "def2-TZVPD single points in PySCF, in three functionals in SMD water, 3 runs (47 to 51 atoms): 952 to 1,198 s each on 16 vCPUs (AMD EPYC, Intel Xeon).", "vibrations with outer waters by B3LYP-D4 in C-PCM water, in PySCF, 5 runs (53 to 57 atoms): 1,680 to 3,200 s each on 32 vCPUs (AMD EPYC)."]}